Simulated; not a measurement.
{"formula": "BaErCuTe2Se", "space_group": "Cmcm", "property": "relaxed structure and formation energy", "method": {"name": "r²SCAN+rVV10", "program": "our DFT code"}, "notes": ["A learned potential took the relaxation's first steps, and DFT finished it. No distortion of lower symmetry was looked for, except any that an order of spins or orbitals brings, so the crystal may be unstable against one.", "The values with spin–orbit coupling rest on a further run, with no atom moved. All the others leave it out. In our tests on six compounds, our DFT code and VASP differed by 0.01 eV per atom on average in the coupling's effect on the formation energy.", "The hull is built from a list of measured and predicted phases of these elements, in the same method. Most of those were relaxed by a learned potential and then loosely by DFT, which in a few left the potential's cell as it was.", "Our list of phases has no other structure of this formula, so none was compared.", "Er is calculated as trivalent, with its 4f electrons held in the core, so their moment and levels are left out. Its PAW file is pslibrary's, regenerated with an added f projector that was set by agreement with VASP.", "Holding 4f in the core leaves false steps in formation energy from one lanthanide to the next. The energy above the hull mostly cancels these steps. A frozen 4f shell overstates the lanthanides' contraction. In our r²SCAN tests against measured cells, insulators' volumes were typically 2% too large with Pr or Nd and 1 to 2% too small with Dy to Tm, against 0.5% too large with Y, La or Lu.", "r²SCAN+rVV10 puts Cu's and Ag's filled d levels too high, so such a compound's gap is typically 0.6 to 1.1 eV too narrow, and can close.", "With spin–orbit coupling a gap in r²SCAN+rVV10 is usually too narrow, so it needn't be nearer the real one than the gap without.", "Its values with spin–orbit coupling are our DFT code's without it, plus the changes that VASP finds in r²SCAN, since our DFT code can't add it with our PAW files that hold 4f electrons in the core."], "structure": {"cell": {"a": 4.302, "b": 14.651, "c": 10.763}, "sites": [["Ba", "4c", 0, 0.2686, 0.25], ["Er", "4a", 0, 0, 0], ["Cu", "4c", 0, 0.5288, 0.25], ["Te", "8f", 0, 0.3608, 0.5591], ["Se", "4c", 0, 0.9385, 0.25]], "relaxed_in": "r²SCAN+rVV10", "before_relaxation": {"source": "a calculated one from the Open Quantum Materials Database", "space_group": "Cmcm", "cell": {"a": 4.299, "b": 14.95, "c": 10.813}, "sites": [["Ba", "4c", 0, 0.2683, 0.25], ["Er", "4a", 0, 0, 0], ["Cu", "4c", 0, 0.528, 0.25], ["Te", "8f", 0, 0.3615, 0.5593], ["Se", "4c", 0, 0.9368, 0.25]]}}, "values": {"formation_energy_eV_per_atom": -1.597, "energy_above_hull_meV_per_atom": 0, "band_gap_eV": 0.79, "gap_is_direct": false, "least_direct_gap_eV": 1.23, "density_g_per_cm3": 6.88, "volume_Å3_per_atom": 28.26, "magnetic_order_without_4f_moments": "none", "formation_energy_with_spin_orbit_eV_per_atom": -1.586, "band_gap_with_spin_orbit_eV": 0.64, "least_direct_gap_with_spin_orbit_eV": 1.1, "dimensions_of_bonding": 3, "is_polar": false, "nearest_neighbours_Å": {"Cu–Se": 2.53, "Cu–Te": 2.61, "Er–Se": 2.84, "Ba–Se": 3.29}, "neighbours": {"Ba": "2 Se at 3.29 Å and 6 Te (4 at 3.53 and 2 at 3.59 Å)", "Er": "2 Se at 2.84 Å and 4 Te at 3.03 Å [ErSe₂Te₄ octahedron]", "Cu": "2 Se at 2.53 Å and 2 Te at 2.61 Å [CuSe₂Te₂ tetrahedron, angles 104 to 117°]", "Te": "1 Cu at 2.61 Å, 2 Er at 3.03 Å and 3 Ba (2 at 3.53 and 1 at 3.59 Å)", "Se": "2 Cu at 2.53 Å (117° apart), 2 Er at 2.84 Å and 2 Ba at 3.29 Å"}, "shortest_distances_of_other_pairs_Å": {"Er–Cu": 3.47, "Ba–Cu": 3.81}, "lowest_mixture_of_other_formulas": [{"formula": "BaErCuTe3", "space_group": "Cmcm", "share_of_atoms": 0.667, "formation_energy_eV_per_atom": -1.467, "structure_is_by_analogy": true}, {"formula": "BaErCuSe3", "space_group": "Cmcm", "share_of_atoms": 0.333, "formation_energy_eV_per_atom": -1.856, "structure_is_by_analogy": true}], "energy_above_that_mixture_meV_per_atom": 0}, "notes_on_the_results": {"notes": ["Through its 6 Te and 2 Se, Ba shares faces with 2 Ba, edges with 4 Ba, 6 Er and 3 Cu, and corners with 4 Er and 4 Cu. Through its 4 Te and 2 Se, Er shares edges with 6 Ba, 2 Er and 4 Cu, and corners with 4 Ba and 2 Er (Er–Se–Er 143°). Through its 2 Te and 2 Se, Cu shares edges with 3 Ba and 4 Er, and corners with 4 Ba and 2 Cu (Cu–Se–Cu 117°).", "The formation energy is relative to bcc Ba, hcp Er (taken without spin, though weak 5d moments would lower that metal by about 20 meV per atom in r²SCAN with 4f frozen), fcc Cu, trigonal Te and trigonal Se.", "No moments survive from a start with parallel spins.", "The band gap is indirect, from Γ to the zone-boundary point k = (0, 1, 0). The least direct gap lies at the zone-boundary point k = (0, 1, 0). Here k is in the reciprocal axes of the conventional cell.", "In VASP's r²SCAN, the gap with spin–orbit coupling is 0.67 eV, against 0.82 eV without it. Its band edges weren't searched for again with spin–orbit coupling, so its gap with that may be too wide."], "on_the_method": {"known_error": "On compounds with a large volume per atom in our tests, it missed measured formation enthalpies by 0.06 eV per atom and volumes by 1.7% on average. Its competing phases and elements may have used any of our builds. Put on one zero, their energies agreed within 0.13 meV per atom in nine of ten, but about one magnetic run in fifty ended in another state."}}, "run_times": {"relaxation_and_ground_state": ["The learned potential PET-OMat, first guess at the structure, which DFT may not use (12 atoms): 11 s on 4 vCPUs (AMD EPYC).", "Our DFT code, r²SCAN+rVV10 single point, 3 runs (12 atoms): from 11 s (48 k-points, spin-polarised) to 16 s (160 k-points) on 4 vCPUs (AMD EPYC), summing to 38 s.", "Our DFT code, r²SCAN+rVV10 relaxation (12 atoms, 81 k-points, 5 steps): 10 s on 16 vCPUs (Intel Xeon).", "Our DFT code, r²SCAN+rVV10 single point with band energies (12 atoms, 80 k-points, bands at 71 k-points): 17 s on 16 vCPUs (Intel Xeon).", "Our DFT code, r²SCAN+rVV10 single point with band energies (12 atoms, 80 k-points, bands at 15 k-points): 10 s on 4 vCPUs (AMD EPYC)."]}}